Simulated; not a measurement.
{"formula": "Mg3Ga3Al", "space_group": "C2/m", "property": "relaxed structure and formation energy", "method": {"name": "r²SCAN", "program": "dft", "known_error": "On alloys and other crystals with few anions or none in our tests, it missed measured formation enthalpies by 0.05 eV per atom and volumes by 1.5% on average. Its competing phases and elements may have used any of our builds. Put on one zero, their energies agreed within 0.13 meV per atom in nine of ten, but about one magnetic run in fifty ended in another state."}, "notes": ["A learned potential took the relaxation's first steps, and DFT finished it. No distortion of lower symmetry was looked for, except any that an order of spins or orbitals brings, so the crystal may be unstable against one.", "The hull is built from a list of measured and predicted phases of these elements, in the same method. Most of those were relaxed by a learned potential and then loosely by DFT, which in a few left the potential's cell as it was.", "The states at the Fermi level are averaged over about 0.1 eV.", "A label such as Mg1 counts that element's sites, in the structure's order.", "The formation energy is relative to hcp Mg, α-Ga and fcc Al.", "Our list of phases has no other structure of this formula, so none was compared."], "structure": {"cell": {"a": 10.211, "b": 4.211, "c": 13.51, "beta": 110.91}, "sites": [["Mg", "4i", 0.0059, 0, 0.3631], ["Mg", "4i", 0.1068, 0, 0.9244], ["Mg", "4i", 0.2377, 0, 0.2181], ["Ga", "4i", 0.3776, 0, 0.4383], ["Ga", "4i", 0.3847, 0, 0.9234], ["Ga", "4i", 0.4723, 0, 0.7694], ["Al", "4i", 0.2675, 0, 0.5895]], "relaxed_in": "r²SCAN", "before_relaxation": {"source": "a calculated one from the Alexandria database", "space_group": "C2/m", "cell": {"a": 10.199, "b": 4.272, "c": 13.65, "beta": 109.88}, "sites": [["Mg", "4i", 0.0071, 0, 0.3648], ["Mg", "4i", 0.1057, 0, 0.9234], ["Mg", "4i", 0.2356, 0, 0.22], ["Ga", "4i", 0.376, 0, 0.4396], ["Ga", "4i", 0.3833, 0, 0.9241], ["Ga", "4i", 0.4765, 0, 0.7702], ["Al", "4i", 0.2691, 0, 0.5933]]}}, "values": {"formation_energy_eV_per_atom": -0.111, "energy_above_hull_meV_per_atom": 39, "cohesive_energy_eV_per_atom": 2.57, "band_gap_eV": 0.0, "states_at_fermi_level_per_eV_per_atom": 0.27, "unenhanced_sommerfeld_coefficient_mJ_per_K2_per_mol_of_atoms": 0.64, "density_g_per_cm3": 3.78, "volume_Å3_per_atom": 19.38, "magnetic_order": "none", "dimensions_of_bonding": 3, "is_polar": false, "nearest_neighbours_Å": {"Ga–Ga": 2.46, "Ga–Al": 2.52, "Mg–Ga": 2.8}, "neighbours": {"Mg1": "6 Ga (2 at 2.82, 2 at 2.85 and 2 at 3.28 Å), 4 Al (2 at 3.02, 1 at 3.08 and 1 at 3.26 Å) and 2 Mg at 3.45 Å", "Mg2": "7 Ga at 2.84 to 3.09 Å and 8 Mg at 3.35 to 3.71 Å", "Mg3": "6 Ga at 2.80 to 3.05 Å, 6 Mg at 3.35 to 3.58 Å and 2 Al at 3.36 Å", "Ga1": "1 Ga at 2.46 Å, 3 Al (2 at 2.52 and 1 at 2.66 Å) and 5 Mg (1 at 2.80, 2 at 2.85 and 2 at 3.28 Å)", "Ga2": "2 Ga at 2.52 and 2.54 Å (100° apart) and 7 Mg at 2.82 to 3.09 Å", "Ga3": "1 Ga at 2.54 Å, 1 Al at 2.58 Å and 7 Mg at 2.82 to 3.05 Å", "Al": "4 Ga (2 at 2.52, 1 at 2.58 and 1 at 2.66 Å), 6 Mg at 3.02 to 3.36 Å and 2 Al at 3.13 Å"}, "lowest_mixture_of_other_formulas": [{"formula": "MgGa", "space_group": "Cmcm", "share_of_atoms": 0.571, "formation_energy_eV_per_atom": -0.173, "structure_is_by_analogy": true}, {"formula": "MgGaAl", "space_group": "Pnma", "share_of_atoms": 0.429, "formation_energy_eV_per_atom": -0.119, "structure_is_from": "Alexandria"}], "energy_above_that_mixture_meV_per_atom": 39}, "notes_on_the_results": {"notes": ["The relaxed crystal is itself among the listed phases, one from Alexandria.", "No moments survive from a start with parallel spins."]}, "run_times": {"relaxation_and_ground_state": ["The learned potential PET-MAD, first guess at the structure, which DFT may not use (14 atoms): 18 s on 4 vCPUs (AMD EPYC).", "r²SCAN single point, 2 runs (14 atoms): 14 s (144 k-points, light settings) and 22 s (36 k-points, spin-polarised) on 4 vCPUs (AMD EPYC).", "r²SCAN single point, 2 runs (14 atoms): 10 s (144 k-points, spin-polarised, light settings) and 14 s (400 k-points) on 16 vCPUs (AMD EPYC).", "r²SCAN relaxation, 2 runs (14 atoms): 26 s (144 k-points, 12 steps) and 33 s (400 k-points, 8 steps) on 16 vCPUs (AMD EPYC).", "r²SCAN single point with band energies (14 atoms, 200 k-points, bands at 253 k-points): 26 s on 16 vCPUs (AMD EPYC).", "Together these used 33 vCPU-minutes."]}}